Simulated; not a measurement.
{"formula": "ErNiGa", "space_group": "Pnma", "property": "surface energy and work function", "of": {"face": "(0 0 1)", "termination": "Er, with Ni at 0.74 Å beneath it as cut"}, "method": {"name": "r²SCAN on a slab", "program": "our DFT code", "known_error": "In our r²SCAN tests, work functions were 0.2 eV too low on average and up to 0.7 (37 faces of 16 crystals), and five elements' mean surface energies within 21% of measurement; compounds' are untested."}, "notes": ["The slab has no spin, so any moment that Ni would take up at the face is left out.", "The surface stress is rough: in our test on one face of a metal, it went from 0.8 to 1.9 N/m with the mesh and the thickness.", "The cut breaks 20.9 Er–Ga (2.96 to 2.98 Å), 20.9 Er–Ni (2.91 to 3.24 Å), 7.0 Er–Er (3.47 Å) and 7.0 Ni–Ga (2.48 Å) bonds per nm², for the two new faces together.", "The slab is bare and stoichiometric. A learned potential (PET-OMat) chose its cut and starting positions, from which r²SCAN relaxed it. A reconstruction may have been missed, and no other thickness was tried.", "The remaining notes are on the crystal's structure and ground state.", "Er is calculated as trivalent, with its 4f electrons held in the core, so their moment and levels are left out. Its PAW file is pslibrary's, regenerated with an added f projector that was set by agreement with VASP."], "caution": "The crystal's structure or ground state is in some doubt; see the notes after the results.", "structure": {"cell": {"a": 6.76, "b": 4.243, "c": 7.203}, "sites": [["Er", "4c", 0.0175, 0.25, 0.1967], ["Ni", "4c", 0.2915, 0.25, 0.9066], ["Ga", "4c", 0.1779, 0.25, 0.5788]], "relaxed_in": "r²SCAN", "starting_structure": "a calculated one from the Materials Project", "slab": {"atoms": 24, "thickness_A": 14.4, "surface_cell": {"a": 4.24, "b": 6.76, "gamma": 90.0}}}, "values": {"surface_energy_J_per_m2": 1.73, "work_function_eV": 3.16, "tensile_surface_stress_averaged_over_directions_N_per_m": 1.9, "outer_atoms_move_out_from_slab_middle_A": {"Er": -0.18}}, "ground_state": {"method": "r²SCAN", "program": "our DFT code", "energy_above_hull_meV_per_atom": 0, "magnetic_order_without_4f_moments": "none"}, "notes_on_the_results": {"notes": ["The remaining notes are on the crystal's structure and ground state.", "Learned potentials relaxed some other structures of this formula and put them higher, and DFT didn't calculate them, so one may still be lower."]}, "run_times": {"this_property": ["The learned potential PET-OMat, first guess at the structure, which DFT may not use (12 atoms): 6 s on 4 vCPUs (Intel Xeon).", "The learned potential PET-OMat, screening and relaxations of candidate slabs, 3 runs (at most 112 atoms): from 64 s (1 face) to 4.8 min (13 faces) on 16 vCPUs (AMD EPYC), summing to 7.0 min.", "Our DFT code, r²SCAN relaxation in a fixed cell, 3 runs (cell with vacuum): from 33 s (24 atoms, 54 k-points, 5 steps) to 81 s (24 atoms, 45 k-points, 5 steps) on 16 vCPUs, summing to 2.9 min.", "Our DFT code, r²SCAN single point, 6 runs: from 26 s (24 atoms, 104 k-points, cell with vacuum) to 88 s (36 atoms, 78 k-points, cell with vacuum) on 16 vCPUs, summing to 4.6 min.", "Together these used 3.9 vCPU-hours.", "These runs were for 3 cuts of its faces together."]}}